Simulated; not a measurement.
{"formula": "CdVCl4", "space_group": "C2/m", "property": "refractive index and optical absorption", "method": {"name": "r²SCAN+U+rVV10 by independent particles, moved to HSE06's gap, without excitons, local fields, phonons or spin–orbit coupling", "program": "dft", "known_error": "We have no test on magnets, and in our tests on 54 other crystals with direct gaps over 1.2 eV, it missed the refractive index measured below the gap by 3% on average."}, "notes": ["In a magnet one shift for all transitions is crude, and those within an ion's own shell, which colour many such crystals, are missing. Local fields would lower the index and the absorption most for light polarised perpendicular to its layers. In our tests on four layered semiconductors, that index less the one within the layers was 0.2 to 0.6 too high, so a large birefringence may be half the real one, and a small one many times too small or of the wrong sign.", "The onsets share the error of HSE06's gap. In our tests on 44 magnetic insulators of 3d metals, HSE06 missed the measured gap, mostly an edge of absorption, by 0.7 eV on average, and was usually too wide.", "The remaining notes are on the crystal's structure and ground state.", "In our tests on five chlorides and bromides, the gap in r²SCAN with a U was up to 1.5 eV too narrow.", "r²SCAN+U+rVV10 can choose the wrong magnetic order, or give one to a crystal that really has none."], "structure": {"cell": {"a": 13.325, "b": 3.695, "c": 6.513, "beta": 119.75}, "sites": [["Cd", "2a", 0, 0, 0], ["V", "2d", 0, 0.5, 0.5], ["Cl", "4i", 0.1199, 0, 0.4676], ["Cl", "4i", 0.3778, 0, 0.0594]], "relaxed_in": "r²SCAN+U+rVV10 (U = 1 eV on V)", "starting_structure": "a calculated one from the Alexandria database"}, "values": {"refractive_index_at_long_wavelengths": 1.87, "electronic_permittivity": 3.49, "refractive_index_at_589_nm": 1.91, "refractive_index_at_589_nm_by_polarisation": {"perpendicular to the bc plane": 1.85, "along b": 1.92, "along c": 1.94}, "birefringence_at_long_wavelengths": 0.08, "birefringence_at_589_nm": 0.094, "abbe_number": 33, "onset_of_direct_absorption_at_1_per_μm_eV": 4.01, "onset_above_band_gap_eV": 0.61, "onset_of_direct_absorption_at_10_per_μm_eV": 5.58, "direct_absorption_at_589_nm_per_μm": 0, "efficiency_of_an_ideal_solar_cell_0.5_μm_thick_by_direct_absorption_percent": 0.2}, "ground_state": {"method": "r²SCAN+U+rVV10", "program": "dft", "energy_above_hull_meV_per_atom": 9, "magnetic_order": "antiferromagnetic"}, "notes_on_the_results": {"notes": ["Every transition is moved up by 0.78 eV, which makes the least direct gap 3.41 eV, as in HSE06. That is also its band gap, to within 0.02 eV.", "The transition across r²SCAN+U+rVV10's least direct gap is forbidden or nearly so: its Kane energy 2|p|²/m is under 0.01 eV. The first transition at that point whose mean Kane energy is 1 eV or more lies 2.12 eV higher.", "Direct absorption that is under 1 per μm, but can still matter in a thick piece, begins at the least direct gap of 3.41 eV.", "Some polarisation reaches 1 per μm at 3.87 eV, and at 4.26 eV all of them do, a spread of 0.39 eV. The first polarisation lies at 3° from c and the last nearly perpendicular to the bc plane, 88° apart.", "Up to 10 eV, the mean ε₂, smoothed by 0.1 eV, has peaks of 0.79 at 4.4 eV, 0.60 at 5.6 eV, 4.7 at 7.8 eV and 5.9 at 9.1 eV."]}, "run_times": {"this_property": ["HSE06 single point with band energies (24 atoms, 18 k-points, bands at 7 k-points, spin-polarised): 97 s on 32 vCPUs (Intel Xeon).", "r²SCAN+U+rVV10 single point with independent-particle optics (24 atoms, 100 k-points, 245 bands, k·p interpolation between the k-points, spin-polarised): 1.9 min on 16 vCPUs (AMD EPYC).", "r²SCAN+U+rVV10 single point with independent-particle optics (24 atoms, 100 k-points, 1 k-point for the optics, 67 empty bands, spin-polarised): 2.1 min on 16 vCPUs (Intel Xeon).", "Together these used 1.9 vCPU-hours."]}}